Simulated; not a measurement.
{"formula": "MnSiO3", "space_group": "P2_1/c", "property": "surface energy and band edges", "of": {"face": "(0 1 0)", "termination": "MnO2, with Mn at 1.26 Å beneath it as cut"}, "method": {"name": "r²SCAN+U (U = 1.7 eV on Mn) on a slab, with HSE06 for the band edges that are marked so", "program": "dft", "known_error": "Magnets with a gap are untested, and on ten faces of other crystals ionisation energies were on average 0.8 eV too low in r²SCAN and 0.4 eV off in HSE06, and up to 1.7 and 1.1 too low. No slab in those tests had a U."}, "notes": ["The slab was started in the crystal's magnetic order, and no other was tried at the face.", "The moments are sizes, for each element's outermost atoms, however deep those lie. Each is within a sphere whose radius is about 0.4 of its atom's shortest bond, so a change in that bond at the face changes the value by that alone.", "The cut parts a slightly buckled plane of atoms, and a face that ends in the whole plane can have very different values.", "The cut breaks 16.0 Mn–O (2.13 to 2.17 Å) bonds per nm², for the two new faces together.", "With a U, the d or f electrons at a face may have several states, and no other was sought.", "The slab is bare and stoichiometric. A learned potential (PET-OMat) chose its cut and starting positions, from which r²SCAN+U relaxed it, with its middle held. A reconstruction may have been missed.", "The remaining notes are on the crystal's structure and ground state.", "The measured crystal that matches it was made under high pressure, and may be only metastable at normal pressure.", "In our tests on oxides of divalent Mn or Ni, the gap in r²SCAN with a U was mostly too narrow, by up to 1.8 eV.", "r²SCAN+U can choose the wrong magnetic order, or give one to a crystal that really has none."], "structure": {"cell": {"a": 9.616, "b": 9.234, "c": 5.318, "beta": 102.89}, "sites": [["Mn", "4e", 0.2481, 0.0122, 0.4797], ["Mn", "4e", 0.249, 0.649, 0.4836], ["Si", "4e", 0.0505, 0.1653, 0.8004], ["Si", "4e", 0.4552, 0.1628, 0.2414], ["O", "4e", 0.1013, 0.213, 0.1081], ["O", "4e", 0.1225, 0.6593, 0.77], ["O", "4e", 0.1297, 0.0182, 0.7548], ["O", "4e", 0.3722, 0.6615, 0.1945], ["O", "4e", 0.3801, 0.0071, 0.2187], ["O", "4e", 0.3968, 0.2404, 0.4792]], "relaxed_in": "r²SCAN+U (U = 1.7 eV on Mn)", "starting_structure": "a measured one from the Crystallography Open Database", "slab": {"atoms": 120, "thickness_A": 27.7, "surface_cell": {"a": 5.32, "b": 9.62, "gamma": 77.1}}}, "values": {"surface_energy_J_per_m2": 0.91, "ionisation_energy_eV": 5.93, "electron_affinity_eV": 2.67, "ionisation_energy_hse06_eV": 6.57, "electron_affinity_hse06_eV": 2.31, "gap_at_face_eV": 3.26, "tensile_surface_stress_averaged_over_directions_N_per_m": 1.5, "outer_atoms_move_out_from_slab_middle_A": {"O": -0.05, "Mn": -0.22}, "moment_within_spheres_of_topmost_atoms_μB": {"Mn": 3.91}, "their_moment_within_spheres_in_the_crystal_μB": {"Mn": 4.12}}, "ground_state": {"method": "r²SCAN+U", "program": "dft", "energy_above_hull_meV_per_atom": 0, "magnetic_order": "antiferromagnetic"}, "run_times": {"this_property": ["The learned potential PET-OMat, first guess at the structure, which DFT may not use (40 atoms): 15 s on 4 vCPUs (Intel Xeon).", "The learned potential PET-OMat, screening and relaxations of candidate slabs, 4 runs: from 2.9 min (at most 96 atoms, 1 face) to 24 min (at most 200 atoms, 11 faces) on 16 vCPUs (AMD EPYC), summing to 37 min.", "r²SCAN+U relaxation in a fixed cell, 4 runs (8 k-points, spin-polarised, cell with vacuum): from 2.1 min (80 atoms, 8 steps) to 3.8 min (120 atoms, 7 steps) on 16 vCPUs (AMD EPYC), summing to 12 min.", "r²SCAN+U relaxation in a fixed cell (80 atoms, 8 k-points, spin-polarised, cell with vacuum, 6 steps): 7 s on one H100 GPU.", "r²SCAN+U single point, 9 runs (spin-polarised): from 40 s (80 atoms, 6 k-points, cell with vacuum) to 4.4 min (120 atoms, 12 k-points, cell with vacuum) on 16 vCPUs (AMD EPYC), summing to 19 min.", "r²SCAN+U single point, 3 runs (40 atoms, spin-polarised): from 40 s (32 k-points) to 2.4 min (36 k-points) on 4 vCPUs, summing to 4.7 min.", "r²SCAN+U single point (120 atoms, 66 k-points, spin-polarised, cell with vacuum): 15 min on 32 vCPUs (AMD EPYC).", "r²SCAN+U single point with band energies, 4 runs (spin-polarised): from 15 s (40 atoms, 12 k-points, bands at 1 k-point) to 6.7 min (120 atoms, 12 k-points, bands at 22 k-points, cell with vacuum) on 16 vCPUs (AMD EPYC), summing to 13 min.", "HSE06 single point with band energies (40 atoms, 12 k-points, bands at 1 k-point, spin-polarised): 2.0 min on 16 vCPUs (AMD EPYC).", "HSE06 single point, 2 runs (80 atoms, 6 k-points, spin-polarised, cell with vacuum): 58 to 59 min each on 32 vCPUs (AMD EPYC).", "Together these used 93 vCPU-hours and 7 s of an H100.", "These runs were for 3 cuts of its faces together."]}}